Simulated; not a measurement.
{"material": "Ir₂Si on H-terminated diamond(001)", "family": "contacts to diamond", "design": {"semiconductor": "diamond", "face": "(001)", "contact": "Ir2Si", "termination": "H"}, "name": "Ir₂Si on H-terminated diamond(001)", "semiconductor": "diamond", "semiconductor_face": "(001)", "contact": "Ir2Si", "contact_structure": "Co₂Si type", "contact_space_group": "Pnma", "spin": "none, so any magnetic order is left out", "terminating_element": "H", "segregated_element": null, "method": "Periodic cells of alternating semiconductor and contact, each with two interfaces and its own orientation of the contact, which takes the strain. The learned potential PET-MAD chose each cell's endings and arrangement. Our DFT code then relaxed all but the semiconductor's middle in r²SCAN (PAW, 480 eV). A barrier joins r²SCAN's Fermi level to the bulk's HSE06 band edges through the electrostatic potential in that middle, with spin–orbit coupling in the valence edge. It and the interface energy are means of the cell's two interfaces. The interface energy is against the bulk semiconductor and the strained contact, whose strain energy is the learned potential's, at the chemical potentials given, which are in the middle of any range that is left free, and against the pure element for any added atoms. That with no reservoir has each cell at the potentials that favour it least, of those that the two crystals allow. A relaxation has settled once its forces are under 0.12 eV/Å and the next step promises under 0.03 eV, or once they are under 0.35 eV/Å and two steps have gained under 0.03 eV.", "check_against_measurements": {"summary": "This method failed its comparison with measurements on such contacts. Against published hole barriers of 38 contacts on bare or terminated diamond, it was 0.62 eV off (root mean square), and 0.31 eV too high on average. The difference between two contacts or terminations was 0.66 eV off, which ties with the 0.67 eV of predicting none. Compounds and interface energies are unchecked. That comparison came before terminated faces were made to keep their order, and a rerun of most of those cases was no better. The calculated gap is 5.30 eV, against a measured 5.47 (as quoted by Baumann and Nemanich, Journal of Applied Physics 83, 2072, 1998). So these values are this method's, and aren't known to be a real contact's.", "properties": {}}, "notes": ["every interface is clean and at 0 K; the search lets the outer 3 to 4 Å of each crystal mix, which for a reactive metal can take up most or all of the contact, as that may be only 11 Å thick", "the search is short and can miss the lowest arrangement, and the barriers have no image lowering or band bending", "the k-mesh is shifted to leave out the zone's centre, so states at a band's very edge aren't sampled; a negative barrier means that the Fermi level lies in the band, and its size is rough", "VASP supplied the band edges' small steps from the k-mesh to the true extrema, and the spin–orbit shift", "each face has one terminating atom for each of its outer atoms, and the search favoured arrangements that keep that layer on it under the contact"], "caution": "Some of these results are doubtful; see the notes after them.", "electron_barrier_eV": 4.88, "hole_barrier_eV": 0.41, "hse06_band_gap_eV": 5.3, "interface_energy_J_per_m2": 2.13, "interface_energy_with_no_reservoir_J_per_m2": 2.36, "values_are": "means over the cells", "cells_without_a_result": 0, "barrier_standard_error_eV": 0.1, "barrier_standard_error_is": "from the 0.14 eV by which such a contact's cells usually scatter", "chemical_potentials_against_the_elements_eV": {"C": 0.0, "Ir": -0.37, "Si": -0.74}, "cells": [{"contact_face": "(001)", "contact_strains_percent": [-4.7, -5.2], "area_angstrom2": 38.0, "formula": "C132H12Ir34Si20", "electron_barrier_eV": 4.89, "hole_barrier_eV": 0.41, "interface_energy_J_per_m2": 1.88, "rough_electron_barriers_at_the_semiconductors_upper_and_lower_faces_from_the_field_in_its_middle_eV": [4.78, 4.99], "k_mesh": [6, 4, 1], "largest_force_eV_per_angstrom": 0.339, "relaxation_settled": true, "thickest_mixed_layer_angstrom": 0.0, "contact_atoms": 54, "contact_atoms_over_3.6_angstrom_from_the_semiconductors": 54, "structure_from_the_learned_potential": {"lattice_angstrom": [[5.035, 0.0, 0.0], [0.0, 7.553, 0.0], [1.181, 1.75, 44.117]], "species": ["Ir", "Ir", "Ir", "Ir", "Si", "Ir", "Ir", "Si", "Ir", "Ir", "Si", "Si", "H", "H", "H", "H", "H", "H", "C", "C", "C", "C", "C", "C", "C", "C", "C", "C", "C", "C", "C", "C", "C", "C", "C", "C", "C", "C", "C", "C", "C", "C", "C", "C", "C", "C", "C", "C", "C", "C", "C", "C", "C", "C", "C", "C", "C", "C", "C", "C", "C", "C", "C", "C", "C", "C", "C", "C", "C", "C", "C", "C", "C", "C", "C", "C", "C", "C", "C", "C", "C", "C", "C", "C", "C", "C", "C", "C", "C", "C", "C", "C", "C", "C", "C", "C", "C", "C", "C", "C", "C", "C", "C", "C", "C", "C", "C", "C", "C", "C", "C", "C", "C", "C", "C", "C", "C", "C", "C", "C", "C", "C", "C", "C", "C", "C", "C", "C", "C", "C", "C", "C", "C", "C", "C", "C", "C", "C", "C", "C", "C", "C", "C", "C", "C", "C", "C", "C", "C", "C", "H", "H", "H", "H", "H", "H", "Si", "Si", "Ir", "Ir", "Si", "Si", "Ir", "Ir", "Ir", "Ir", "Si", "Si", "Ir", "Ir", "Ir", "Ir", "Si", "Si", "Ir", "Ir", "Ir", "Ir", "Si", "Si", "Ir", "Ir", "Ir", "Ir", "Si", "Si", "Ir", "Ir", "Ir", "Ir", "Si", "Si", "Ir", "Ir", "Ir", "Ir", "Si", "Si"], "cartesian_positions_angstrom": [[4.908, 1.338, -16.015], [4.912, 4.998, -16.015], [2.398, 4.892, -15.228], [2.394, 1.44, -15.228], [1.26, 6.94, -14.628], [3.909, 6.942, -14.238], [4.119, 3.165, -13.939], [1.485, 3.164, -13.773], [0.727, 5.277, -13.03], [0.73, 1.047, -13.029], [3.221, 5.095, -12.853], [3.223, 1.239, -12.857], [1.234, 1.249, -9.833], [1.232, 3.778, -9.83], [1.23, 6.301, -9.835], [3.799, 6.298, -9.831], [3.805, 3.765, -9.831], [3.803, 1.259, -9.824], [4.227, 6.294, -8.827], [4.228, 3.776, -8.824], [0.808, 1.256, -8.826], [0.809, 6.297, -8.828], [0.809, 3.774, -8.825], [4.229, 1.258, -8.82], [3.875, 5.036, -8.014], [1.162, 5.038, -8.017], [3.873, 2.516, -8.013], [3.873, -0.002, -8.013], [1.163, 2.514, -8.014], [1.167, 7.553, -8.016], [2.518, 7.548, -7.209], [2.517, 2.52, -7.207], [2.518, 5.035, -7.203], [5.037, 5.036, -7.026], [5.037, 2.521, -7.023], [0.004, 0.001, -7.026], [2.516, 3.776, -6.278], [2.518, 1.258, -6.283], [2.519, 6.295, -6.278], [5.037, 3.78, -6.173], [-0.0, 1.26, -6.179], [5.04, 6.292, -6.179], [1.275, 3.776, -5.337], [3.762, 3.776, -5.342], [1.271, 1.259, -5.34], [1.275, 6.293, -5.338], [3.763, 1.259, -5.342], [3.766, 6.291, -5.339], [3.764, 5.033, -4.449], [1.272, 2.517, -4.449], [3.764, 2.518, -4.452], [1.272, 5.036, -4.449], [3.763, 0.0, -4.452], [1.273, -0.002, -4.45], [2.518, 0.0, -3.561], [2.518, 2.518, -3.561], [2.518, 5.036, -3.561], [0.0, 0.0, -3.561], [0.0, 2.518, -3.561], [0.0, 5.036, -3.561], [2.518, 1.259, -2.67], [2.518, 3.777, -2.67], [2.518, 6.294, -2.67], [0.0, 1.259, -2.67], [0.0, 3.777, -2.67], [5.036, 6.294, -2.67], [3.777, 6.294, -1.78], [3.777, 1.259, -1.78], [3.777, 3.777, -1.78], [1.259, 6.294, -1.78], [1.259, 1.259, -1.78], [1.259, 3.777, -1.78], [3.777, 7.553, -0.89], [3.777, 2.518, -0.89], [3.777, 5.036, -0.89], [1.259, 7.553, -0.89], [1.259, 2.518, -0.89], [1.259, 5.036, -0.89], [0.0, 5.036, 0.0], [0.0, 0.0, 0.0], [0.0, 2.518, 0.0], [2.518, 5.036, 0.0], [2.518, 0.0, 0.0], [2.518, 2.518, 0.0], [0.0, 6.294, 0.89], [0.0, 1.259, 0.89], [0.0, 3.777, 0.89], [2.518, 6.294, 0.89], [2.518, 1.259, 0.89], [2.518, 3.777, 0.89], [1.259, 3.777, 1.78], [1.259, 6.294, 1.78], [1.259, 1.259, 1.78], [3.777, 3.777, 1.78], [3.777, 6.294, 1.78], [3.777, 1.259, 1.78], [1.259, 5.036, 2.67], [1.259, 7.553, 2.67], [1.259, 2.518, 2.67], [3.777, 5.036, 2.67], [3.777, 7.553, 2.67], [3.777, 2.518, 2.67], [2.518, 2.518, 3.561], [2.518, 5.036, 3.561], [2.518, 0.0, 3.561], [5.036, 2.518, 3.561], [5.036, 5.036, 3.561], [5.036, 0.0, 3.561], [2.518, 3.776, 4.441], [2.517, 1.258, 4.443], [2.517, 6.295, 4.441], [0.001, 6.293, 4.45], [-0.002, 3.777, 4.452], [5.035, 1.259, 4.454], [1.273, 3.779, 5.333], [3.764, 6.295, 5.33], [3.761, 3.778, 5.333], [1.273, 6.294, 5.331], [3.761, 1.256, 5.338], [1.273, 1.259, 5.336], [1.271, 5.038, 6.219], [1.271, -0.003, 6.221], [3.758, 5.036, 6.218], [3.757, -0.004, 6.222], [1.275, 2.519, 6.221], [3.76, 2.52, 6.221], [5.032, -0.003, 7.056], [-0.002, 2.519, 7.059], [-0.003, 5.033, 7.054], [2.513, 5.033, 7.16], [2.515, 7.552, 7.164], [2.516, 2.519, 7.164], [-0.006, 1.256, 7.907], [-0.004, 6.292, 7.905], [5.031, 3.777, 7.909], [2.511, 1.258, 8.09], [2.512, 6.292, 8.087], [2.514, 3.778, 8.092], [1.16, 1.258, 8.897], [3.865, 1.263, 8.899], [3.866, 6.29, 8.897], [1.159, 6.289, 8.895], [1.158, 3.777, 8.901], [3.866, 3.775, 8.9], [0.803, 5.036, 9.708], [4.225, 5.033, 9.703], [0.802, -0.002, 9.698], [4.219, -0.001, 9.702], [4.222, 2.518, 9.709], [0.805, 2.516, 9.709], [1.239, 5.037, 10.71], [3.783, 5.033, 10.705], [1.23, -0.001, 10.704], [3.788, 2.515, 10.713], [3.782, 0.0, 10.706], [1.241, 2.518, 10.708], [2.384, 1.148, 13.308], [2.316, 4.922, 13.329], [1.891, 6.82, 14.413], [1.892, 3.024, 14.417], [4.68, 6.81, 14.829], [4.681, 3.037, 14.835], [3.525, 4.924, 15.498], [3.532, 1.145, 15.502], [0.992, 4.923, 16.276], [0.997, 1.146, 16.278], [2.038, 6.81, 17.211], [2.037, 3.035, 17.212], [4.38, 6.81, 17.38], [4.379, 3.032, 17.38], [2.681, 1.144, 18.618], [2.682, 4.921, 18.616], [5.029, 1.145, 18.812], [5.029, 4.922, 18.802], [1.042, 6.806, 19.693], [1.042, 3.037, 19.693], [3.562, 6.805, 20.506], [3.561, 3.035, 20.506], [2.507, 1.144, 21.381], [2.502, 4.92, 21.386], [5.203, 1.143, 21.573], [5.196, 4.918, 21.598], [1.881, 6.81, 22.813], [1.882, 3.028, 22.815], [4.571, 6.804, 23.008], [4.572, 3.033, 23.012], [3.522, 1.141, 23.884], [3.507, 4.92, 23.913], [1.007, 1.142, 24.694], [0.981, 4.921, 24.68], [2.057, 6.819, 25.565], [2.057, 3.019, 25.562], [4.406, 6.839, 25.79], [4.406, 3.0, 25.787], [2.71, 1.144, 27.054], [2.667, 4.917, 26.913], [5.076, 1.143, 27.234], [4.994, 4.919, 27.162]]}, "structure_relaxed_in_r2scan": {"lattice_angstrom": [[5.035, 0.0, 0.0], [0.0, 7.553, 0.0], [1.179, 1.757, 44.071]], "species": ["Ir", "Ir", "Ir", "Ir", "Si", "Ir", "Ir", "Si", "Ir", "Ir", "Si", "Si", "H", "H", "H", "H", "H", "H", "C", "C", "C", "C", "C", "C", "C", "C", "C", "C", "C", "C", "C", "C", "C", "C", "C", "C", "C", "C", "C", "C", "C", "C", "C", "C", "C", "C", "C", "C", "C", "C", "C", "C", "C", "C", "C", "C", "C", "C", "C", "C", "C", "C", "C", "C", "C", "C", "C", "C", "C", "C", "C", "C", "C", "C", "C", "C", "C", "C", "C", "C", "C", "C", "C", "C", "C", "C", "C", "C", "C", "C", "C", "C", "C", "C", "C", "C", "C", "C", "C", "C", "C", "C", "C", "C", "C", "C", "C", "C", "C", "C", "C", "C", "C", "C", "C", "C", "C", "C", "C", "C", "C", "C", "C", "C", "C", "C", "C", "C", "C", "C", "C", "C", "C", "C", "C", "C", "C", "C", "C", "C", "C", "C", "C", "C", "C", "C", "C", "C", "C", "C", "H", "H", "H", "H", "H", "H", "Si", "Si", "Ir", "Ir", "Si", "Si", "Ir", "Ir", "Ir", "Ir", "Si", "Si", "Ir", "Ir", "Ir", "Ir", "Si", "Si", "Ir", "Ir", "Ir", "Ir", "Si", "Si", "Ir", "Ir", "Ir", "Ir", "Si", "Si", "Ir", "Ir", "Ir", "Ir", "Si", "Si", "Ir", "Ir", "Ir", "Ir", "Si", "Si"], "cartesian_positions_angstrom": [[4.944, 1.368, -15.907], [4.943, 4.964, -15.906], [2.421, 4.84, -15.118], [2.421, 1.493, -15.119], [1.319, 6.942, -14.566], [3.926, 6.942, -14.094], [4.131, 3.167, -13.772], [1.542, 3.167, -13.535], [0.766, 5.295, -12.961], [0.767, 1.038, -12.963], [3.234, 5.094, -12.734], [3.234, 1.238, -12.738], [1.232, 1.258, -9.846], [1.23, 3.777, -9.841], [1.229, 6.294, -9.842], [3.797, 6.297, -9.836], [3.798, 3.774, -9.838], [3.8, 1.258, -9.831], [4.222, 6.295, -8.829], [4.223, 3.776, -8.83], [0.812, 1.259, -8.834], [0.807, 6.296, -8.832], [0.808, 3.775, -8.832], [4.228, 1.258, -8.824], [3.866, 5.035, -8.021], [1.165, 5.035, -8.024], [3.867, 2.518, -8.019], [3.865, -0.0, -8.018], [1.169, 2.516, -8.023], [1.166, 7.554, -8.022], [2.515, 7.553, -7.214], [2.518, 2.518, -7.213], [2.515, 5.035, -7.215], [5.034, 5.036, -7.029], [5.037, 2.518, -7.03], [-0.001, 0.001, -7.029], [2.518, 3.776, -6.286], [2.518, 1.258, -6.286], [2.515, 6.294, -6.287], [5.034, 3.777, -6.178], [0.001, 1.26, -6.178], [5.034, 6.295, -6.179], [1.271, 3.777, -5.342], [3.762, 3.776, -5.339], [1.273, 1.259, -5.339], [1.27, 6.293, -5.34], [3.764, 1.258, -5.34], [3.761, 6.295, -5.341], [3.763, 5.036, -4.452], [1.273, 2.519, -4.451], [3.762, 2.516, -4.451], [1.272, 5.034, -4.451], [3.762, -0.0, -4.45], [1.273, -0.001, -4.451], [2.518, 0.0, -3.561], [2.518, 2.518, -3.561], [2.518, 5.036, -3.561], [0.0, 0.0, -3.561], [0.0, 2.518, -3.561], [0.0, 5.036, -3.561], [2.518, 1.259, -2.67], [2.518, 3.777, -2.67], [2.518, 6.294, -2.67], [0.0, 1.259, -2.67], [0.0, 3.777, -2.67], [5.036, 6.294, -2.67], [3.777, 6.294, -1.78], [3.777, 1.259, -1.78], [3.777, 3.777, -1.78], [1.259, 6.294, -1.78], [1.259, 1.259, -1.78], [1.259, 3.777, -1.78], [3.777, 7.553, -0.89], [3.777, 2.518, -0.89], [3.777, 5.036, -0.89], [1.259, 7.553, -0.89], [1.259, 2.518, -0.89], [1.259, 5.036, -0.89], [0.0, 5.036, 0.0], [0.0, 0.0, 0.0], [0.0, 2.518, 0.0], [2.518, 5.036, 0.0], [2.518, 0.0, 0.0], [2.518, 2.518, 0.0], [0.0, 6.294, 0.89], [0.0, 1.259, 0.89], [0.0, 3.777, 0.89], [2.518, 6.294, 0.89], [2.518, 1.259, 0.89], [2.518, 3.777, 0.89], [1.259, 3.777, 1.78], [1.259, 6.294, 1.78], [1.259, 1.259, 1.78], [3.777, 3.777, 1.78], [3.777, 6.294, 1.78], [3.777, 1.259, 1.78], [1.259, 5.036, 2.67], [1.259, 7.553, 2.67], [1.259, 2.518, 2.67], [3.777, 5.036, 2.67], [3.777, 7.553, 2.67], [3.777, 2.518, 2.67], [2.518, 2.518, 3.561], [2.518, 5.036, 3.561], [2.518, 0.0, 3.561], [5.036, 2.518, 3.561], [5.036, 5.036, 3.561], [5.036, 0.0, 3.561], [2.516, 3.776, 4.445], [2.517, 1.259, 4.445], [2.517, 6.294, 4.445], [-0.0, 6.294, 4.455], [-0.001, 3.777, 4.454], [5.035, 1.259, 4.455], [1.272, 3.777, 5.34], [3.761, 6.293, 5.339], [3.761, 3.777, 5.339], [1.273, 6.293, 5.34], [3.761, 1.26, 5.34], [1.272, 1.26, 5.34], [1.272, 5.036, 6.23], [1.272, -0.0, 6.228], [3.761, 5.035, 6.229], [3.762, -0.0, 6.227], [1.272, 2.518, 6.23], [3.76, 2.519, 6.229], [5.033, -0.0, 7.066], [-0.002, 2.517, 7.068], [-0.002, 5.035, 7.067], [2.517, 5.038, 7.176], [2.517, 7.553, 7.173], [2.516, 2.516, 7.177], [-0.0, 1.258, 7.918], [-0.002, 6.295, 7.917], [5.034, 3.776, 7.918], [2.515, 1.256, 8.104], [2.513, 6.297, 8.105], [2.515, 3.778, 8.102], [1.166, 1.264, 8.913], [3.866, 1.26, 8.91], [3.864, 6.292, 8.909], [1.164, 6.292, 8.911], [1.167, 3.773, 8.911], [3.864, 3.778, 8.908], [0.81, 5.032, 9.718], [4.225, 5.034, 9.718], [0.809, 0.002, 9.716], [4.224, -0.001, 9.715], [4.229, 2.52, 9.714], [0.814, 2.519, 9.73], [1.236, 5.032, 10.726], [3.8, 5.036, 10.728], [1.235, -0.004, 10.722], [3.804, 2.521, 10.723], [3.797, -0.003, 10.723], [1.241, 2.524, 10.736], [2.223, 1.146, 13.344], [2.207, 4.923, 13.346], [1.91, 6.812, 14.428], [1.911, 3.033, 14.427], [4.714, 6.81, 14.857], [4.714, 3.036, 14.858], [3.578, 4.923, 15.552], [3.582, 1.146, 15.548], [1.032, 4.922, 16.314], [1.036, 1.146, 16.31], [2.107, 6.812, 17.206], [2.106, 3.034, 17.207], [4.444, 6.815, 17.468], [4.444, 3.03, 17.468], [2.68, 1.146, 18.653], [2.684, 4.923, 18.653], [5.015, 1.146, 18.914], [5.024, 4.923, 18.886], [1.055, 6.808, 19.77], [1.055, 3.037, 19.77], [3.574, 6.814, 20.538], [3.574, 3.031, 20.537], [2.502, 1.146, 21.412], [2.486, 4.923, 21.376], [5.198, 1.146, 21.662], [5.182, 4.923, 21.673], [1.928, 6.8, 22.843], [1.928, 3.045, 22.843], [4.619, 6.806, 23.103], [4.619, 3.039, 23.103], [3.555, 1.146, 23.964], [3.545, 4.922, 23.995], [1.043, 1.146, 24.72], [1.018, 4.922, 24.711], [2.097, 6.833, 25.61], [2.097, 3.012, 25.61], [4.461, 6.858, 25.865], [4.461, 2.988, 25.866], [2.702, 1.146, 27.073], [2.683, 4.923, 26.922], [5.038, 1.146, 27.436], [5.003, 4.923, 27.22]]}}, {"contact_face": "(010)", "contact_strains_percent": [-1.5, -4.7], "area_angstrom2": 38.0, "formula": "C132H12Ir32Si16", "electron_barrier_eV": 4.88, "hole_barrier_eV": 0.42, "interface_energy_J_per_m2": 2.38, "k_mesh": [6, 4, 1], "largest_force_eV_per_angstrom": 0.321, "relaxation_settled": true, "thickest_mixed_layer_angstrom": 0.0, "contact_atoms": 48, "contact_atoms_over_3.6_angstrom_from_the_semiconductors": 48, "structure_from_the_learned_potential": {"lattice_angstrom": [[5.035, 0.0, 0.0], [0.0, 7.553, 0.0], [-0.674, 2.751, 41.242]], "species": ["Ir", "Ir", "Ir", "Ir", "Si", "Si", "Ir", "Ir", "Ir", "Ir", "Si", "Si", "H", "H", "H", "H", "H", "H", "C", "C", "C", "C", "C", "C", "C", "C", "C", "C", "C", "C", "C", "C", "C", "C", "C", "C", "C", "C", "C", "C", "C", "C", "C", "C", "C", "C", "C", "C", "C", "C", "C", "C", "C", "C", "C", "C", "C", "C", "C", "C", "C", "C", "C", "C", "C", "C", "C", "C", "C", "C", "C", "C", "C", "C", "C", "C", "C", "C", "C", "C", "C", "C", "C", "C", "C", "C", "C", "C", "C", "C", "C", "C", "C", "C", "C", "C", "C", "C", "C", "C", "C", "C", "C", "C", "C", "C", "C", "C", "C", "C", "C", "C", "C", "C", "C", "C", "C", "C", "C", "C", "C", "C", "C", "C", "C", "C", "C", "C", "C", "C", "C", "C", "C", "C", "C", "C", "C", "C", "C", "C", "C", "C", "C", "C", "C", "C", "C", "C", "C", "C", "H", "H", "H", "H", "H", "H", "Si", "Si", "Ir", "Ir", "Ir", "Ir", "Si", "Si", "Ir", "Ir", "Ir", "Ir", "Si", "Ir", "Si", "Ir", "Ir", "Ir", "Ir", "Ir", "Si", "Si", "Ir", "Ir", "Si", "Ir", "Si", "Ir", "Ir", "Ir", "Ir", "Ir", "Si", "Si", "Ir", "Ir"], "cartesian_positions_angstrom": [[4.397, 5.246, -15.109], [1.881, 2.522, -15.102], [0.068, 0.443, -15.069], [2.586, 7.322, -15.072], [4.25, 2.729, -15.035], [1.728, 5.035, -15.042], [3.498, 1.427, -13.074], [0.986, 6.336, -13.075], [0.243, 3.532, -13.043], [2.762, 4.232, -13.05], [3.622, 6.454, -12.974], [1.098, 1.308, -12.971], [1.238, 6.292, -9.821], [3.801, 3.776, -9.838], [1.242, 3.777, -9.839], [3.794, 6.293, -9.828], [1.247, 1.264, -9.831], [3.797, 1.261, -9.826], [4.229, 6.293, -8.827], [0.81, 6.295, -8.818], [4.232, 1.261, -8.825], [4.23, 3.777, -8.833], [0.809, 3.774, -8.836], [0.811, 1.262, -8.831], [1.165, 0.006, -8.015], [3.873, 7.554, -8.019], [1.168, 2.521, -8.02], [1.166, 5.029, -8.02], [3.872, 2.52, -8.021], [3.87, 5.034, -8.02], [2.52, -0.001, -7.208], [2.517, 5.04, -7.207], [2.521, 2.517, -7.206], [0.001, 2.522, -7.032], [5.036, 5.038, -7.033], [0.001, 7.555, -7.027], [2.521, 6.296, -6.279], [2.522, 1.257, -6.279], [2.516, 3.78, -6.285], [-0.002, 3.78, -6.18], [5.038, 1.264, -6.181], [0.0, 6.295, -6.179], [3.765, 6.294, -5.336], [3.759, 3.779, -5.341], [3.768, 1.26, -5.338], [1.274, 1.258, -5.339], [1.272, 3.774, -5.342], [1.274, 6.297, -5.339], [3.764, 5.034, -4.448], [1.273, 7.555, -4.447], [3.764, 2.521, -4.45], [3.764, 7.554, -4.448], [1.271, 2.518, -4.449], [1.272, 5.033, -4.452], [2.518, 0.0, -3.561], [2.518, 2.518, -3.561], [2.518, 5.036, -3.561], [0.0, 0.0, -3.561], [0.0, 2.518, -3.561], [0.0, 5.036, -3.561], [2.518, 1.259, -2.67], [2.518, 3.777, -2.67], [2.518, 6.294, -2.67], [0.0, 1.259, -2.67], [0.0, 3.777, -2.67], [5.036, 6.294, -2.67], [3.777, 6.294, -1.78], [3.777, 1.259, -1.78], [3.777, 3.777, -1.78], [1.259, 6.294, -1.78], [1.259, 1.259, -1.78], [1.259, 3.777, -1.78], [3.777, 7.553, -0.89], [3.777, 2.518, -0.89], [3.777, 5.036, -0.89], [1.259, 7.553, -0.89], [1.259, 2.518, -0.89], [1.259, 5.036, -0.89], [0.0, 5.036, 0.0], [0.0, 0.0, 0.0], [0.0, 2.518, 0.0], [2.518, 5.036, 0.0], [2.518, 0.0, 0.0], [2.518, 2.518, 0.0], [0.0, 6.294, 0.89], [0.0, 1.259, 0.89], [0.0, 3.777, 0.89], [2.518, 6.294, 0.89], [2.518, 1.259, 0.89], [2.518, 3.777, 0.89], [1.259, 3.777, 1.78], [1.259, 6.294, 1.78], [1.259, 1.259, 1.78], [3.777, 3.777, 1.78], [3.777, 6.294, 1.78], [3.777, 1.259, 1.78], [1.259, 5.036, 2.67], [1.259, 7.553, 2.67], [1.259, 2.518, 2.67], [3.777, 5.036, 2.67], [3.777, 7.553, 2.67], [3.777, 2.518, 2.67], [2.518, 2.518, 3.561], [2.518, 5.036, 3.561], [2.518, 0.0, 3.561], [5.036, 2.518, 3.561], [5.036, 5.036, 3.561], [5.036, 0.0, 3.561], [2.518, 1.258, 4.447], [2.516, 3.777, 4.445], [2.518, 6.294, 4.445], [5.033, 3.776, 4.454], [-0.002, 6.295, 4.454], [-0.002, 1.259, 4.453], [3.762, 6.296, 5.341], [3.764, 1.259, 5.34], [1.27, 3.776, 5.336], [3.76, 3.778, 5.339], [1.272, 6.296, 5.338], [1.27, 1.259, 5.338], [1.27, 2.519, 6.227], [3.755, 5.037, 6.229], [3.757, 2.519, 6.229], [1.27, 5.035, 6.224], [3.756, -0.0, 6.231], [1.271, 0.0, 6.228], [5.032, 2.517, 7.064], [5.033, 0.001, 7.066], [5.032, 5.036, 7.062], [2.512, 2.516, 7.169], [2.51, 5.032, 7.169], [2.512, 7.552, 7.174], [5.032, 6.294, 7.914], [5.031, 1.261, 7.918], [5.03, 3.778, 7.914], [2.514, 1.261, 8.097], [2.516, 6.29, 8.095], [2.513, 3.773, 8.094], [3.87, 6.291, 8.904], [1.158, 3.779, 8.904], [3.867, 3.78, 8.905], [3.867, 1.259, 8.906], [1.159, 1.26, 8.907], [1.159, 6.288, 8.903], [0.803, 2.521, 9.715], [4.226, 7.551, 9.71], [4.224, 5.035, 9.719], [0.805, -0.004, 9.71], [4.224, 2.52, 9.713], [0.803, 5.034, 9.721], [3.794, 0.004, 10.712], [3.793, 5.033, 10.721], [1.231, 2.525, 10.72], [3.794, 2.522, 10.718], [1.238, -0.001, 10.713], [1.232, 5.037, 10.725], [1.094, 0.277, 13.829], [3.621, 5.424, 13.826], [1.952, 2.5, 13.894], [4.469, 3.203, 13.897], [1.225, 5.311, 13.925], [3.734, 0.399, 13.926], [0.473, 4.007, 15.883], [2.99, 1.705, 15.883], [4.657, 6.297, 15.92], [2.138, 6.969, 15.924], [0.322, 1.49, 15.962], [2.842, 4.223, 15.966], [1.067, 0.224, 17.972], [1.915, 2.499, 17.951], [3.589, 5.485, 17.973], [4.433, 3.213, 17.953], [1.214, 5.31, 17.979], [3.73, 0.401, 17.979], [2.137, 6.99, 20.024], [4.656, 6.28, 20.025], [2.986, 1.714, 20.014], [0.47, 4.0, 20.015], [0.312, 1.533, 20.018], [2.831, 4.184, 20.018], [1.06, 0.224, 22.077], [1.912, 2.502, 22.068], [3.582, 5.486, 22.079], [4.429, 3.213, 22.07], [1.22, 5.31, 22.079], [3.735, 0.403, 22.08], [2.133, 6.991, 24.138], [4.653, 6.278, 24.139], [2.98, 1.714, 24.12], [0.465, 4.0, 24.122], [0.317, 1.533, 24.117], [2.837, 4.184, 24.12]]}, "structure_relaxed_in_r2scan": {"lattice_angstrom": [[5.035, 0.0, 0.0], [0.0, 7.553, 0.0], [-0.683, 2.755, 41.144]], "species": ["Ir", "Ir", "Ir", "Ir", "Si", "Si", "Ir", "Ir", "Ir", "Ir", "Si", "Si", "H", "H", "H", "H", "H", "H", "C", "C", "C", "C", "C", "C", "C", "C", "C", "C", "C", "C", "C", "C", "C", "C", "C", "C", "C", "C", "C", "C", "C", "C", "C", "C", "C", "C", "C", "C", "C", "C", "C", "C", "C", "C", "C", "C", "C", "C", "C", "C", "C", "C", "C", "C", "C", "C", "C", "C", "C", "C", "C", "C", "C", "C", "C", "C", "C", "C", "C", "C", "C", "C", "C", "C", "C", "C", "C", "C", "C", "C", "C", "C", "C", "C", "C", "C", "C", "C", "C", "C", "C", "C", "C", "C", "C", "C", "C", "C", "C", "C", "C", "C", "C", "C", "C", "C", "C", "C", "C", "C", "C", "C", "C", "C", "C", "C", "C", "C", "C", "C", "C", "C", "C", "C", "C", "C", "C", "C", "C", "C", "C", "C", "C", "C", "C", "C", "C", "C", "C", "C", "H", "H", "H", "H", "H", "H", "Si", "Si", "Ir", "Ir", "Ir", "Ir", "Si", "Si", "Ir", "Ir", "Ir", "Ir", "Si", "Ir", "Si", "Ir", "Ir", "Ir", "Ir", "Ir", "Si", "Si", "Ir", "Ir", "Si", "Ir", "Si", "Ir", "Ir", "Ir", "Ir", "Ir", "Si", "Si", "Ir", "Ir"], "cartesian_positions_angstrom": [[4.42, 5.221, -15.008], [1.902, 2.538, -15.005], [0.071, 0.451, -14.982], [2.588, 7.307, -14.983], [4.255, 2.731, -14.933], [1.737, 5.027, -14.935], [3.478, 1.361, -12.975], [0.963, 6.394, -12.976], [0.209, 3.521, -12.933], [2.727, 4.234, -12.934], [3.614, 6.413, -12.866], [1.095, 1.343, -12.864], [1.234, 6.291, -9.835], [3.799, 3.779, -9.839], [1.237, 3.778, -9.845], [3.792, 6.29, -9.831], [1.244, 1.264, -9.836], [3.803, 1.262, -9.835], [4.224, 6.294, -8.828], [0.808, 6.295, -8.827], [4.229, 1.26, -8.827], [4.226, 3.779, -8.832], [0.81, 3.776, -8.838], [0.812, 1.261, -8.832], [1.167, 0.003, -8.02], [3.867, 7.553, -8.018], [1.169, 2.52, -8.022], [1.167, 5.032, -8.022], [3.868, 2.52, -8.02], [3.865, 5.035, -8.019], [2.517, -0.0, -7.214], [2.516, 5.037, -7.214], [2.517, 2.518, -7.214], [0.0, 2.516, -7.029], [5.034, 5.035, -7.028], [0.001, 7.552, -7.027], [2.518, 6.296, -6.286], [2.517, 1.258, -6.287], [2.517, 3.778, -6.288], [-0.001, 3.775, -6.179], [5.036, 1.258, -6.178], [-0.001, 6.293, -6.177], [3.763, 6.295, -5.341], [3.762, 3.778, -5.343], [3.764, 1.26, -5.342], [1.271, 1.26, -5.342], [1.272, 3.777, -5.343], [1.272, 6.295, -5.342], [3.763, 5.036, -4.452], [1.273, 7.554, -4.452], [3.763, 2.519, -4.452], [3.762, 7.554, -4.452], [1.273, 2.519, -4.452], [1.272, 5.036, -4.452], [2.518, 0.0, -3.561], [2.518, 2.518, -3.561], [2.518, 5.036, -3.561], [0.0, 0.0, -3.561], [0.0, 2.518, -3.561], [0.0, 5.036, -3.561], [2.518, 1.259, -2.67], [2.518, 3.777, -2.67], [2.518, 6.294, -2.67], [0.0, 1.259, -2.67], [0.0, 3.777, -2.67], [5.036, 6.294, -2.67], [3.777, 6.294, -1.78], [3.777, 1.259, -1.78], [3.777, 3.777, -1.78], [1.259, 6.294, -1.78], [1.259, 1.259, -1.78], [1.259, 3.777, -1.78], [3.777, 7.553, -0.89], [3.777, 2.518, -0.89], [3.777, 5.036, -0.89], [1.259, 7.553, -0.89], [1.259, 2.518, -0.89], [1.259, 5.036, -0.89], [0.0, 5.036, 0.0], [0.0, 0.0, 0.0], [0.0, 2.518, 0.0], [2.518, 5.036, 0.0], [2.518, 0.0, 0.0], [2.518, 2.518, 0.0], [0.0, 6.294, 0.89], [0.0, 1.259, 0.89], [0.0, 3.777, 0.89], [2.518, 6.294, 0.89], [2.518, 1.259, 0.89], [2.518, 3.777, 0.89], [1.259, 3.777, 1.78], [1.259, 6.294, 1.78], [1.259, 1.259, 1.78], [3.777, 3.777, 1.78], [3.777, 6.294, 1.78], [3.777, 1.259, 1.78], [1.259, 5.036, 2.67], [1.259, 7.553, 2.67], [1.259, 2.518, 2.67], [3.777, 5.036, 2.67], [3.777, 7.553, 2.67], [3.777, 2.518, 2.67], [2.518, 2.518, 3.561], [2.518, 5.036, 3.561], [2.518, 0.0, 3.561], [5.036, 2.518, 3.561], [5.036, 5.036, 3.561], [5.036, 0.0, 3.561], [2.518, 1.259, 4.444], [2.516, 3.776, 4.444], [2.518, 6.294, 4.445], [5.034, 3.777, 4.456], [-0.0, 6.294, 4.457], [-0.0, 1.259, 4.457], [3.761, 6.296, 5.342], [3.761, 1.26, 5.342], [1.273, 3.778, 5.342], [3.76, 3.776, 5.341], [1.274, 6.294, 5.342], [1.274, 1.26, 5.342], [1.273, 2.519, 6.233], [3.759, 5.036, 6.229], [3.762, 2.518, 6.233], [1.271, 5.035, 6.234], [3.762, 0.001, 6.233], [1.273, 0.001, 6.233], [5.035, 2.519, 7.068], [5.035, 0.001, 7.069], [5.031, 5.036, 7.066], [2.517, 2.518, 7.18], [2.518, 5.036, 7.178], [2.518, 7.553, 7.18], [5.034, 6.294, 7.918], [5.038, 1.26, 7.92], [5.035, 3.778, 7.919], [2.52, 1.259, 8.108], [2.515, 6.294, 8.108], [2.515, 3.777, 8.108], [3.866, 6.293, 8.91], [1.165, 3.773, 8.915], [3.866, 3.78, 8.91], [3.871, 1.26, 8.913], [1.169, 1.261, 8.913], [1.165, 6.298, 8.914], [0.816, 2.516, 9.731], [4.231, 7.552, 9.718], [4.225, 5.036, 9.722], [0.815, 0.004, 9.726], [4.232, 2.521, 9.718], [0.809, 5.036, 9.72], [3.804, 0.001, 10.726], [3.795, 5.032, 10.726], [1.246, 2.515, 10.737], [3.802, 2.522, 10.724], [1.249, 0.005, 10.729], [1.234, 5.035, 10.728], [1.107, 0.321, 13.797], [3.627, 5.39, 13.798], [1.994, 2.499, 13.864], [4.511, 3.211, 13.866], [1.243, 5.372, 13.907], [3.759, 0.337, 13.907], [0.466, 4.003, 15.865], [2.984, 1.707, 15.865], [4.651, 6.283, 15.915], [2.133, 6.981, 15.916], [0.301, 1.512, 15.94], [2.819, 4.197, 15.94], [1.054, 0.208, 17.955], [1.902, 2.477, 17.94], [3.572, 5.502, 17.955], [4.42, 3.234, 17.94], [1.221, 5.306, 17.967], [3.738, 0.405, 17.968], [2.138, 6.997, 20.012], [4.656, 6.268, 20.012], [2.986, 1.719, 20.012], [0.469, 3.993, 20.013], [0.302, 1.539, 20.005], [2.82, 4.173, 20.005], [1.052, 0.216, 22.066], [1.901, 2.492, 22.066], [3.57, 5.496, 22.066], [4.419, 3.221, 22.067], [1.22, 5.316, 22.073], [3.737, 0.396, 22.074], [2.136, 7.011, 24.137], [4.654, 6.254, 24.138], [2.985, 1.727, 24.123], [0.467, 3.986, 24.124], [0.301, 1.53, 24.11], [2.818, 4.183, 24.112]]}}], "notes_on_the_results": {"notes": ["at hole barriers under 0.59 eV the Fermi level is inside r²SCAN's own valence band, whose holes may hold the barrier up", "the search could add or remove atoms at the chemical potentials given, as if from a reservoir, and the interface energy includes what that gained; had the two crystals been their only source, with pure elements left over, the same cells would give 2.36 J/m², or less if those elements reacted in turn"]}, "run_times": ["structure search with the learned potential PET-MAD, 2 runs (192 to 198 atoms): 1,069 to 1,242 s each on 16 vCPUs (AMD EPYC).", "r²SCAN relaxation in our DFT code, 2 runs (192 to 198 atoms): 398 to 666 s each on 16 vCPUs (AMD EPYC).", "r²SCAN single point in our DFT code, 2 runs (192 to 198 atoms): 728 to 1,044 s each on 16 vCPUs (AMD EPYC, Intel Xeon)."]}